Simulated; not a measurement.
{"formula": "TaV2MoO6", "space_group": "R3", "property": "band gap", "method": {"name": "HSE06, without phonons or spin–orbit coupling", "program": "dft", "known_error": "In our tests on 44 magnetic insulators of 3d metals, HSE06 missed the measured gap, mostly an edge of absorption, by 0.7 eV on average, and was usually too wide."}, "notes": ["Whether the gap is direct is judged in the zone of the magnetic cell, which is twice as large as the crystal's primitive cell and folds its bands.", "Spin–orbit coupling, which is left out, may change this gap.", "An atomic sphere holds only a third to three quarters of a 4d or 5d ion's spin.", "The remaining notes are on the crystal's structure and ground state.", "The gap in r²SCAN+U may be too narrow, but a U on Mo or W can also open a gap in a crystal that is really a metal.", "r²SCAN+U can choose the wrong magnetic order, or give one to a crystal that really has none."], "caution": "Some of these results are doubtful; see the notes after them.", "values": {"band_gap_eV": 2.2, "gap_type": "indirect, but nearly direct", "least_direct_gap_eV": 2.22, "band_gap_with_spin_orbit_eV": null, "sizes_of_the_largest_moments_within_atomic_spheres_μB": {"V": 2.1, "Mo": 1.59}}, "structure": {"cell": {"a": 5.182, "c": 14.574}, "sites": [["Ta", "3a", 0, 0, 0], ["V", "3a", 0, 0, 0.1906], ["V", "3a", 0, 0, 0.6913], ["Mo", "3a", 0, 0, 0.5022], ["O", "9b", 0.0084, 0.7016, 0.0916], ["O", "9b", 0.0193, 0.3326, 0.5979]], "relaxed_in": "r²SCAN+U (U = 1 eV on V and 2.7 eV on Mo)", "starting_structure": "a calculated one from the Alexandria database"}, "ground_state": {"method": "r²SCAN+U", "program": "dft", "energy_above_hull_meV_per_atom": 69, "band_gap_eV": 1.67, "band_gap_with_spin_orbit_eV": 1.55, "magnetic_order": "antiferromagnetic", "kind_of_order_is_decided_in_this_method": false}, "notes_on_the_results": {"notes": ["HSE06 can hold up moments and open a false gap in a compound of a 4d or 5d metal that is really a metal, as many ruthenates and molybdates are.", "HSE06 with spin–orbit coupling isn't set up here for magnets. The change that the coupling makes in r²SCAN+U would leave a gap of 2.09 eV, but what it does to this partly filled shell there needn't hold in HSE06.", "The remaining notes are on the crystal's structure and ground state.", "The lowest calculated mixture of competing phases rests on the fitted energy of Mo, with which that metal's compounds are usually off by 0.1 eV for each of its atoms, and seldom by over 0.3. Alloys and other metal-rich compounds of Mo are left out in r²SCAN+U, and one of them might lower the mixture.", "The magnetic order is undecided, since the runs disagree on how the lowest states rank."]}, "run_times": {"this_property": ["HSE06 single point with band energies (20 atoms, 32 k-points, bands at 3 k-points, spin-polarised): 74 s on 16 vCPUs (AMD EPYC)."]}}